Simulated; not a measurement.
{"formula": "MgCdZn2Se4", "space_group": "I-42m", "property": "lattice thermal conductivity", "of": {"temperature_K": 300}, "method": {"name": "the phonons' Boltzmann equation with three-phonon, four-phonon and isotope scattering, and wave-like tunnelling between branches, on forces from r²SCAN+rVV10", "program": "The DFT code, phono3py 4.13 and FourPhonon 1.3, with our own scripts for the force constants", "known_error": "In our test of r²SCAN near 300 K on 44 crystals that are bonded in three dimensions, it lay typically 13% above single crystals' measured values and 50% above polycrystals', and one in ten was off by a factor of 2."}, "notes": ["Mg and Cd are ordered here on sites with like surroundings, over which a real sample may mix them at random. The conductivity is the ordered model's. Scattering by disorder is left out, so the disordered alloy's may be several times lower, above all where it mixes unlike masses.", "The conductivity is a mean over directions, for the perfect lattice as it is at 0 K, whether or not that survives to this temperature.", "The force constants were fitted to the forces in 140 randomly displaced supercells, with Born charges found by perturbation theory with r²SCAN.", "The strongest bonds set the cubic forces' share, which says little of a loosely held atom.", "The carriers' medians are weighted by the heat that each mode carries, and that of the free path needn't be the product of the other two. These medians follow whichever modes still carry the heat, so more scattering can raise them.", "Branches are counted from the lowest at each wavevector.", "The phonons' mesh has 1,210 wavevectors, and a listed mode's share of the heat is that of all its equivalent wavevectors together. The modes nearest Γ also stand for the longer waves that the mesh misses, so their shares, and those of the lowest frequencies, depend on the mesh. The four-phonon rates are sampled at random, so the lifetime and share of a mode that is scattered mostly that way can be far off.", "Tunnelling between branches is in the conductivity, and is left out of the shares of the heat and of the medians.", "The grains' walls are taken to scatter every phonon. The values by axis within one grain have the bulk crystal's tunnelling.", "Wavevectors q are in the reciprocal axes of the conventional cell.", "The remaining notes are on the crystal's structure and ground state.", "The gap in r²SCAN+rVV10 is typically 20 to 30% too narrow, by our tests."], "structure": {"cell": {"a": 5.795, "c": 11.774}, "sites": [["Mg", "2a", 0, 0, 0], ["Cd", "2b", 0, 0, 0.5], ["Zn", "4d", 0, 0.5, 0.25], ["Se", "8i", 0.2438, 0.2438, 0.1343]], "relaxed_in": "r²SCAN+rVV10", "starting_structure": "a calculated one from the Alexandria database"}, "values": {"conductivity_W_per_m_K": 7.0, "conductivity_by_axis_W_per_m_K": {"a": 7.2, "b": 7.2, "c": 6.6}, "isotopically_pure_conductivity_W_per_m_K": 7.3, "conductivity_in_100_nm_grains_W_per_m_K": 3.5, "conductivity_by_axis_within_one_100_nm_grain_W_per_m_K": {"a": 3.7, "b": 3.7, "c": 3.0}, "frequency_below_which_heat_is_carried_in_100_nm_grains_cm-1": {"50%": 47, "90%": 122}, "percent_of_heat_by_the_lowest_three_branches_in_100_nm_grains": 55, "lattice_thermal_diffusivity_mm2_per_s": 4.4, "isochoric_heat_capacity_MJ_per_m3_K": 1.58, "heat_carriers": {"median_free_path_nm": 110, "median_speed_km_per_s": 2.0, "median_lifetime_ps": 52, "percent_of_heat_capacity_that_carries_half_the_heat": 0.79}, "frequency_below_which_heat_is_carried_cm-1": {"50%": 33, "90%": 92}, "percent_of_heat_by_frequency_cm-1": {"0 to 20": 16, "20 to 40": 42, "40 to 60": 20, "60 to 80": 8, "80 to 100": 5, "100 to 120": 3, "120 to 140": 1, "over 140": 4}, "percent_of_heat_by_branch": {"1": 28, "2": 25, "3": 23, "4": 3, "5": 4, "6": 2, "7 to 24": 16}, "modes_that_carry_the_most_heat": [{"branch": 3, "at": "q = (1/11, 0, 1/5)", "equivalent_wavevectors": 8, "frequency_cm-1": 32, "speed_km_per_s": 4.0, "lifetime_ps": 97, "percent_of_heat": 4.9}, {"branch": 3, "at": "q = (1/11, 0, 0)", "equivalent_wavevectors": 4, "frequency_cm-1": 20, "speed_km_per_s": 3.9, "lifetime_ps": 160, "percent_of_heat": 4.2}, {"branch": 2, "at": "q = (1/11, 0, 0)", "equivalent_wavevectors": 4, "frequency_cm-1": 12, "speed_km_per_s": 2.3, "lifetime_ps": 350, "percent_of_heat": 3.2}, {"branch": 3, "at": "q = (1/11, 1/11, 0)", "equivalent_wavevectors": 4, "frequency_cm-1": 31, "speed_km_per_s": 4.1, "lifetime_ps": 120, "percent_of_heat": 3.0}, {"branch": 1, "at": "q = (1/11, 0, 0)", "equivalent_wavevectors": 4, "frequency_cm-1": 12, "speed_km_per_s": 2.2, "lifetime_ps": 320, "percent_of_heat": 2.8}, {"branch": 3, "at": "q = (0, 0, 1/5)", "equivalent_wavevectors": 2, "frequency_cm-1": 23, "speed_km_per_s": 4.0, "lifetime_ps": 140, "percent_of_heat": 2.3}, {"branch": 3, "at": "q = (1/11, 1/11, 1/5)", "equivalent_wavevectors": 8, "frequency_cm-1": 42, "speed_km_per_s": 4.0, "lifetime_ps": 49, "percent_of_heat": 2.3}, {"branch": 1, "at": "q = (0, 0, 1/5)", "equivalent_wavevectors": 2, "frequency_cm-1": 13, "speed_km_per_s": 2.2, "lifetime_ps": 400, "percent_of_heat": 2.0}], "heat_capacity_weighted_anharmonic_linewidth_percent_of_frequency": 1.1, "cubic_forces_at_classical_thermal_displacements_percent_of_harmonic": 22, "four_phonon_percent_of_heat_carrying_phonons_scattering": 17, "tunnelling_percent_of_conductivity": 2}, "ground_state": {"method": "r²SCAN+rVV10", "program": "dft", "energy_above_hull_meV_per_atom": 22, "magnetic_order": "none"}, "notes_on_the_results": {"notes": ["The conductivity would be 22% higher without four-phonon scattering, and 1% lower in the relaxation-time approximation.", "Our own correction for the longest sound waves, which phono3py's mesh samples poorly, gives 13% of the conductivity.", "Tunnelling isn't calculated again for the mean values without four-phonon scattering, with one isotope of each element and in grains, but is held at 0.11 W/(m K).", "By the fitted force constants, the lowest optical mode at Γ is 58 cm⁻¹, moving the atoms mostly perpendicular to c, with 37% of its kinetic energy on Cd, 35% on Se and 27% on Zn; and the lowest mode of the waves that double the cell, at q = (1/2, 1/2, 0), is 43 cm⁻¹, with 48% of its kinetic energy on Cd, 37% on Se and 14% on Zn.", "A separate calculation of its harmonic spectrum, by frozen waves, found no imaginary mode at its own wavevectors."]}, "run_times": {"this_property": ["Drawing of randomly displaced supercells: 1 s on 4 vCPUs (AMD EPYC).", "r²SCAN+rVV10 single point, 116 runs: from 8 s (32 atoms, 2×2×2 k-mesh) to 37 s (40 atoms, 9 k-points) on 16 vCPUs, summing to 28 min.", "r²SCAN+rVV10 single point, 28 runs (24 atoms): from 15 s (9 k-points) to 46 s (12 k-points) on 4 vCPUs (AMD EPYC), summing to 13 min.", "r²SCAN DFPT permittivity and Born charges with their ground state (8 atoms, 75 k-points, further k-points of its own for the field's response): 64 s on 4 vCPUs (AMD EPYC).", "phono3py and FourPhonon, phonon Boltzmann transport with three-phonon scattering and randomly sampled four-phonon processes, after a fit of force constants to given forces (8 atoms, 1,210 three-phonon q-points): 2.9 min on 16 vCPUs (AMD EPYC).", "Together these used 9.2 vCPU-hours."]}}